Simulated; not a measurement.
{"formula": "Mg3WO6", "space_group": "R-3", "property": "point defect", "of": {"defect": "Mn on Mg's site"}, "method": {"name": "DD-RSH-CAM supercell at one k-point, with the atoms held where r²SCAN left them after a search in PBEsol, and corrected for its size", "program": "VASP 6.6.1, with our DFT code for the band gap and the permittivities, and pydefect 0.10.1 for the correction", "known_error": "Only four levels of V to Ni in semiconductors were checked, which were 0.5 eV from measured ones on average and up to 1.2."}, "notes": ["Charges from +5 to −1 were calculated, in a supercell of 80 atoms whose images lie 10.2 Å apart. There, at one mean-value k-point, away from Γ, VASP relaxed 42 defect structures with PBEsol, and then, with r²SCAN, the best at each charge that the defect held. A relaxation stops, often at its first step in the second functional, once it is predicted to gain under 4 meV more in the first or 8 meV in the second, and that gain is counted. One that runs out of steps may have up to 50 meV left. The size correction (after Kumagai and Oba) uses a static permittivity of 15 to 22 by axis.", "Only the nearest neighbours are listed, so longer bonds may be left out.", "The remaining notes are on the crystal's structure and ground state.", "In a wide-gap oxide of Ti, V, Nb, Ta, Mo or W, the gap in r²SCAN is typically 0 to 15% below the measured edge of absorption, by our tests.", "With spin–orbit coupling a gap in r²SCAN is usually too narrow, so it needn't be nearer the real one than the gap without."], "caution": "Some of these results are doubtful; see the notes after them.", "values": {"host_band_gap_eV": 6.33, "stable_charges": null, "transition_levels": [{"charges": "+5/+2", "above_valence_band_eV": null, "below_conduction_band_eV": null}, {"charges": "+2/+1", "above_valence_band_eV": null, "below_conduction_band_eV": null}, {"charges": "+1/0", "above_valence_band_eV": null, "below_conduction_band_eV": null}, {"charges": "0/-1", "above_valence_band_eV": null, "below_conduction_band_eV": null}]}, "structure": {"cell": {"a": 8.619, "c": 10.155}, "sites": [["Mg", "18f", 0.0423, 0.2698, 0.2075], ["W", "3a", 0, 0, 0], ["W", "3b", 0, 0, 0.5], ["O", "18f", 0.0211, 0.1862, 0.8859], ["O", "18f", 0.0248, 0.1979, 0.3974]], "relaxed_in": "r²SCAN", "starting_structure": "a calculated one from the Alexandria database"}, "ground_state": {"method": "r²SCAN", "program": "our DFT code", "energy_above_hull_meV_per_atom": 33, "magnetic_order": "none"}, "notes_on_the_results": {"notes": ["VASP then ran DD-RSH-CAM on eight of the defect's structures and on the perfect cell, with the atoms held. Those are the states that were stable in r²SCAN or might become so, with any other spin that lay lowest in PBEsol but that neither of the two could hold, and the hybrid hasn't tested any other charge. The valence-band top is the perfect cell's highest level, moved by r²SCAN's step from its k-point to the true top, and the gap of 6.3 eV is DD-RSH-CAM's by our DFT code. These values leave out spin–orbit coupling, which narrows the ground state's gap by 0.10 eV. DD-RSH-CAM's share of exact exchange falls from 100% at short range to 26% at long range, which is the inverse of the crystal's electronic permittivity, and is half way between at 0.3 Å. Where a band edge is made of d levels whose shell isn't full, DD-RSH-CAM's gap can be far too wide: by 1 to 3 eV in the monoxides from MnO to NiO (Liu et al., 2020, J. Phys.: Condens. Matter 32, 015502). In our tests it is 0.7 eV too wide in TiO₂, whose shell is empty, and in LiCoO₂, whose cobalt has no moment, it is 6.5 eV where HSE06 gives 4.2.", "The study in r²SCAN has these doubts. At a charge of +4, but for the move of the valence-band top to HSE06's, holes are bound hardly more deeply than in the perfect crystal, if at all, and may lie on the host. So that charge isn't counted. Whether a charge more positive than +2 is stable isn't known, since that turns on an energy that this method can't give. The hybrid ran only on its structures, so a level beside a charge of +4 isn't settled here either.", "As the Fermi level rises through the gap, the defect's charge seems to go from +5 to +2, then +1, then 0, then −1. (+5/+2) isn't settled, and came out 1.19 eV above the valence-band top and 5.14 eV below the conduction-band bottom. It takes more than one electron at once (negative U), and there the charge +4 lies 0.13 eV higher and +3 lies 0.57 eV higher. (+2/+1) isn't settled, and came out 1.65 eV above the valence-band top and 4.68 eV below the conduction-band bottom. (+1/0) isn't settled, and came out 2.79 eV above the valence-band top and 3.54 eV below the conduction-band bottom. (0/−1) isn't settled, and came out 5.71 eV above the valence-band top and 0.63 eV below the conduction-band bottom.", "Counting from the valence-band top, the study from r²SCAN's energies, in HSE06's gap of 4.8 eV, has (+5/+4) at 0.27 eV; (+4/+2) at 0.65 eV; (+2/+1) at 2.17 eV; (+1/0) at 2.70 eV. That puts (+5/+4) 4.54 eV, (+4/+2) 4.16 eV, (+2/+1) 2.64 eV and (+1/0) 2.10 eV below HSE06's conduction-band bottom. Not all of that study's levels are settled.", "At a charge of +2, with three unpaired electrons and 85% of the atoms' spin on one Mn, it has 6 O at 1.84 to 2.06 Å, where Mg had 6 O at 2.01 to 2.22 Å. At a charge of +1, with four unpaired electrons and 94% of the atoms' spin on one Mn, it has 6 O at 1.92 to 2.27 Å, where Mg had 6 O at 2.01 to 2.22 Å. At a charge of +5, with two unpaired electrons and 48% of the atoms' spin on one Mn, it has 5 O at 1.67 to 1.93 Å, where Mg had 6 O at 2.01 to 2.22 Å (of which 1 O is now 2.73 Å away). At a charge of 0, with five unpaired electrons and 96% of the atoms' spin on one Mn, it has 6 O at 2.02 to 2.30 Å, where Mg had 6 O at 2.01 to 2.22 Å. At a charge of −1, with four unpaired electrons and 81% of the atoms' spin on one Mn, it has 6 O at 2.01 to 2.27 Å, where Mg had 6 O at 2.01 to 2.22 Å.", "At a charge of +4, DD-RSH-CAM leaves a force of 4.4 eV/Å, net of any in the perfect cell, on an atom of a localised state that misses being stable by 0.13 eV, so that state might gain up to some tenths of an eV by relaxing.", "Where Mn has a partly filled d or f shell, its levels are less sure, since its structures and spins come from semilocal functionals, and a hybrid too can misplace such a shell. At a charge of +5 the host's own atoms have taken moments in the hybrid, which the runs without spin lack. That can make it far too stable, so these levels and energies can't be trusted. At a charge of +5 the correction for the cell's size is 2.3 eV. It takes the charge as a point, and hasn't been tested here at so high a charge, so what rests on that state is less sure than usual."]}, "run_times": {"this_property": ["Our DFT code, r²SCAN DFPT permittivity and Born charges with their ground state (20 atoms, 54 k-points, further k-points of its own for the field's response): 14 s on 16 vCPUs (AMD EPYC).", "Our DFT code, RPA@r²SCAN dielectric matrix at one q-point with its ground state (20 atoms, 4 k-points, 908 empty bands, 150 eV screening cutoff): 18 s on 16 vCPUs (AMD EPYC).", "Our DFT code, DD-RSH-CAM single point (20 atoms, 3×3×3 k-mesh): 27 s on 16 vCPUs (AMD EPYC).", "Our DFT code, DD-RSH-CAM's screened stand-in single point with band energies (20 atoms, 3×3×3 k-mesh, bands at 5 k-points): 68 s on 16 vCPUs (AMD EPYC).", "Our DFT code, r²SCAN single point (20 atoms, 54 k-points): 12 s on 4 vCPUs (AMD EPYC).", "Our DFT code, HSE06 single point with band energies (20 atoms, 3×3×3 k-mesh, bands at 5 k-points): 60 s on 16 vCPUs (AMD EPYC).", "Our DFT code, r²SCAN single point with band energies (20 atoms, 108 k-points, bands at 4 k-points): 12 s on 4 vCPUs (AMD EPYC).", "Our DFT code, r²SCAN DFPT Γ-point phonons, permittivity and Born charges with their ground state (20 atoms, 54 k-points, further k-points of its own for the field's response): 34 s on 16 vCPUs (AMD EPYC).", "pydefect, finite-size charge corrections, 53 runs: 2 to 4 s each on 4 vCPUs, summing to 1.9 min.", "Its runs, timed or not, include those on the perfect crystal, and the semilocal search for the defect's structures."]}}